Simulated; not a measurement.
{"formula": "C3H7ClN6", "space_group": "C2/m", "property": "electric field gradients and quadrupole couplings", "method": {"name": "r²SCAN+rVV10", "program": "dft", "known_error": "In our tests on 74 crystals, 83 quadrupole couplings of various elements lay typically 10% from the measured ones, and within 25% four times in five, though small ones can be far off."}, "notes": ["The gradients are for atoms at rest. Vzz is the tensor's principal value of largest size. A coupling is the size of eQVzz/h, for the isotope's tabulated quadrupole moment Q (Stone, IAEA, INDC(NDS)-0833, 2021). A site's number counts its element's sites in the structure's order.", "Our tests had no ²H, and no ¹⁴N in a molecule. Where water or a CH₃, NH₃ or NH₄ group turns, a measured coupling is an average, and can be far smaller.", "The remaining notes are on the crystal's structure and ground state.", "In a crystal of molecules, the gap in r²SCAN+rVV10 was typically 35 to 45% narrower than by G₀W₀ in our tests."], "caution": "Some of these results are doubtful; see the notes after them.", "structure": {"cell": {"a": 12.207, "b": 17.001, "c": 8.387, "beta": 132.18}, "sites": [["C", "8j", 0.0214, 0.193, 0.2282], ["C", "8j", 0.0645, 0.3096, 0.7584], ["C", "8j", 0.1382, 0.3049, 0.263], ["H", "8j", 0.0727, 0.0867, 0.8114], ["H", "8j", 0.0644, 0.406, 0.3036], ["H", "8j", 0.0926, 0.0833, 0.2428], ["H", "8j", 0.1496, 0.4116, 0.7534], ["H", "8j", 0.1956, 0.1856, 0.7366], ["H", "8j", 0.232, 0.3252, 0.763], ["H", "8j", 0.2324, 0.4033, 0.2598], ["N", "8j", 0.0084, 0.1154, 0.207], ["N", "8j", 0.0412, 0.3477, 0.2582], ["N", "8j", 0.0771, 0.2319, 0.7765], ["N", "8j", 0.1308, 0.227, 0.2495], ["N", "8j", 0.1526, 0.352, 0.7537], ["N", "8j", 0.2392, 0.3439, 0.2807], ["Cl", "4i", 0.2612, 0, 0.9224], ["Cl", "4i", 0.3074, 0, 0.4601]], "relaxed_in": "r²SCAN+rVV10", "starting_structure": "a measured one from the Crystallography Open Database"}, "values": {"sites": {"C1": {"Vzz_1e21_V_per_m2": 2.87, "asymmetry": 0.17}, "C2": {"Vzz_1e21_V_per_m2": 2.49, "asymmetry": 0.8}, "C3": {"Vzz_1e21_V_per_m2": 2.55, "asymmetry": 0.81}, "H1": {"Vzz_1e21_V_per_m2": 3.25, "asymmetry": 0.18, "isotope": "2H", "quadrupole_coupling_size_MHz": 0.224, "highest_NQR_line_MHz": 0.178}, "H2": {"Vzz_1e21_V_per_m2": 2.82, "asymmetry": 0.24, "isotope": "2H", "quadrupole_coupling_size_MHz": 0.195, "highest_NQR_line_MHz": 0.158}, "H3": {"Vzz_1e21_V_per_m2": 3.4, "asymmetry": 0.18, "isotope": "2H", "quadrupole_coupling_size_MHz": 0.235, "highest_NQR_line_MHz": 0.187}, "H4": {"Vzz_1e21_V_per_m2": 3.45, "asymmetry": 0.19, "isotope": "2H", "quadrupole_coupling_size_MHz": 0.239, "highest_NQR_line_MHz": 0.19}, "H5": {"Vzz_1e21_V_per_m2": 2.7, "asymmetry": 0.22, "isotope": "2H", "quadrupole_coupling_size_MHz": 0.187, "highest_NQR_line_MHz": 0.15}, "H6": {"Vzz_1e21_V_per_m2": 2.89, "asymmetry": 0.21, "isotope": "2H", "quadrupole_coupling_size_MHz": 0.2, "highest_NQR_line_MHz": 0.16}, "H7": {"Vzz_1e21_V_per_m2": 3.23, "asymmetry": 0.18, "isotope": "2H", "quadrupole_coupling_size_MHz": 0.223, "highest_NQR_line_MHz": 0.177}, "N1": {"Vzz_1e21_V_per_m2": -7.0, "asymmetry": 0.33, "isotope": "14N", "quadrupole_coupling_size_MHz": 3.46, "highest_NQR_line_MHz": 2.88}, "N2": {"Vzz_1e21_V_per_m2": -7.21, "asymmetry": 0.33, "isotope": "14N", "quadrupole_coupling_size_MHz": 3.57, "highest_NQR_line_MHz": 2.97}, "N3": {"Vzz_1e21_V_per_m2": 6.15, "asymmetry": 0.76, "isotope": "14N", "quadrupole_coupling_size_MHz": 3.04, "highest_NQR_line_MHz": 2.85}, "N4": {"Vzz_1e21_V_per_m2": 6.15, "asymmetry": 0.66, "isotope": "14N", "quadrupole_coupling_size_MHz": 3.04, "highest_NQR_line_MHz": 2.78}, "N5": {"Vzz_1e21_V_per_m2": -6.88, "asymmetry": 0.43, "isotope": "14N", "quadrupole_coupling_size_MHz": 3.4, "highest_NQR_line_MHz": 2.91}, "N6": {"Vzz_1e21_V_per_m2": -6.38, "asymmetry": 0.52, "isotope": "14N", "quadrupole_coupling_size_MHz": 3.15, "highest_NQR_line_MHz": 2.77}, "Cl1": {"Vzz_1e21_V_per_m2": -0.91, "asymmetry": 0.15, "Vzz_axis": "along b", "isotope": "35Cl", "quadrupole_coupling_size_MHz": 1.8, "highest_NQR_line_MHz": 0.905}, "Cl2": {"Vzz_1e21_V_per_m2": 2.52, "asymmetry": 0.91, "Vzz_axis": "at 47° to the line to its nearest atom, an H", "isotope": "35Cl", "quadrupole_coupling_size_MHz": 4.97, "highest_NQR_line_MHz": 2.81}}}, "ground_state": {"method": "r²SCAN+rVV10", "program": "dft", "energy_above_hull_meV_per_atom": 16, "magnetic_order": "none"}, "notes_on_the_results": {"notes": ["By Löwdin's projections, Cl1's p orbital along the axis of Vzz holds 1.89 electrons, and the two across it 1.91 each on average; Cl2's p orbital along the axis of Vzz holds 1.88 electrons, and the two across it 1.91 each on average. These counts move charge from anions to cations, so they compare only between sites with like neighbours, and to about 0.03 electron. In our tests an imbalance of under 0.2 electron followed the gradient poorly.", "Where the asymmetry is near 1, Vzz's sign and axis say little."]}, "run_times": {"this_property": ["r²SCAN+rVV10 single point with electric field gradients (68 atoms, 72 k-points): 34 s on 16 vCPUs (Intel Xeon).", "r²SCAN+rVV10 single point (68 atoms, 72 k-points): 37 s on 16 vCPUs (Intel Xeon).", "Together these used 19 vCPU-minutes."]}}